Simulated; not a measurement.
{"formula": "YbAsO4", "space_group": "I4_1/amd", "property": "electronic permittivity and Born charges", "method": {"name": "HSE06 perturbation theory, with the ions held, on the structure from r²SCAN, in its magnetic order and averaged over that order's domains", "program": "dft", "known_error": "In our tests of HSE06 on 15 magnetic insulators, beside four in which it gave no value or didn't finish, the electronic permittivity was typically 6% from the measured one, and no crystal's mean error was much over 10%, except in two compounds of Eu, whose values were 20 and 51% too high."}, "notes": ["The indices and the reflectance, at normal incidence, hold well below the gap and above the vibrations, and the polarisability is by Clausius and Mossotti's relation. A single permittivity is a mean over directions, and the single index and the reflectance follow from the mean electronic permittivity. The principal indices are listed lowest first, and the birefringence is their spread.", "Tensors have x along a and y in the plane of a and b, and a Born tensor is that of the atom at its site's listed position, with a row for each direction of the field.", "The structure's stability wasn't tested in HSE06.", "The values leave out spin–orbit coupling.", "The remaining notes are on the crystal's structure and ground state.", "r²SCAN binds trivalent Yb too weakly, by about 0.6 eV for each Yb atom beyond its usual error, and divalent YbCl₂ by 0.4, in our tests against measurement. It also puts Yb's filled 4f levels too high, which narrows the gap of a compound of divalent Yb or closes it.", "Beside the open 4f shell of trivalent Ce, Eu or Yb, the gap in r²SCAN usually opens at the 4f levels, and was 4 to 8 times too narrow in our tests on five oxides.", "With spin–orbit coupling a gap in r²SCAN is usually too narrow, so it needn't be nearer the real one than the gap without.", "r²SCAN can choose the wrong magnetic order, or give one to a crystal that really has none."], "caution": "Some of these results are doubtful; see the notes after them.", "values": {"electronic_permittivity": 3.29, "refractive_index": 1.81, "principal_refractive_indices": [1.771, 1.771, 1.893], "birefringence": 0.121, "reflectance_below_the_gap": 0.083, "electronic_polarisability_Å3_per_formula_unit": 7.86, "electronic_permittivity_tensor": [[3.14, 0, 0], [0, 3.14, 0], [0, 0, 3.58]], "born_charges_e": [{"site": "Yb", "mean": 4.01, "tensor": [[3.92, 0, 0], [0, 3.92, 0], [0, 0, 4.2]]}, {"site": "As", "mean": 3.62, "tensor": [[3.34, 0, 0], [0, 3.34, 0], [0, 0, 4.2]]}, {"site": "O", "mean": -1.91, "tensor": [[-1.08, 0, 0], [0, -2.55, -0.47], [0, -0.39, -2.1]]}]}, "structure": {"origin_choice": 2, "cell": {"a": 6.985, "c": 6.245}, "sites": [["Yb", "4a", 0, 0.75, 0.125], ["As", "4b", 0, 0.25, 0.375], ["O", "16h", 0, 0.0676, 0.198]], "relaxed_in": "r²SCAN", "starting_structure": "a measured one from the Crystallography Open Database"}, "ground_state": {"method": "r²SCAN", "program": "dft", "energy_above_hull_meV_per_atom": 0, "magnetic_order": "antiferromagnetic", "kind_of_order_is_decided_in_this_method": false}, "notes_on_the_results": {"notes": ["Where the gap without exact exchange is narrow or closed, as it is here, HSE06's electronic permittivity can be far off.", "The remaining notes are on the crystal's structure and ground state.", "The magnetic order is undecided, since the states that were compared may fill their orbitals differently."]}, "run_times": {"this_property": ["HSE06 single point (24 atoms, 32 k-points, spin-polarised): 15 min on 16 vCPUs (AMD EPYC).", "HSE06 DFPT permittivity and Born charges with their ground state (24 atoms, 32 k-points, spin-polarised): 66 min on 32 vCPUs (AMD EPYC).", "Together these used 39 vCPU-hours."]}}